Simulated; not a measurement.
{"formula": "AgInTe2", "space_group": "I-42d", "property": "relaxed structure and ground state", "method": {"name": "r²SCAN", "program": "dft", "spin_orbit_shift_from": {"band gap": "r²SCAN+SOC", "formation energy": "r²SCAN+SOC"}, "in_general": "The crystal is relaxed with density functional theory in a plane-wave PAW code, using r²SCAN, a meta-GGA functional, with spin. DFT starts from a learned potential's guess (PET-MAD or PET-OMat) where that lies near the starting structure, and from the starting structure too where the guess goes far. A few collinear magnetic orders are tried wherever a moment survives, and the relaxation keeps the starting symmetry unless such an order lowers it. All this is at 0 K, for perfectly ordered crystals, without zero-point energy, spin–orbit coupling, a Hubbard U or long-range dispersion forces."}, "values": {"volume_Å3_per_atom": 34.11, "density_g_per_cm3": 5.82, "formation_energy_eV_per_atom": -0.375, "cohesive_energy_eV_per_atom": 2.83, "band_gap_eV": 0.55, "least_direct_gap_eV": 0.55, "formation_energy_with_spin_orbit_eV_per_atom": -0.369, "band_gap_with_spin_orbit_eV": 0.36, "magnetic_order": "none"}, "structure": {"cell": {"a": 6.524, "c": 12.823}, "sites": [["Ag", "4a", 0, 0, 0], ["In", "4b", 0, 0, 0.5], ["Te", "8d", 0.247, 0.25, 0.125]], "relaxed_in": "r²SCAN", "starting_structure": "a measured one from the Crystallography Open Database", "before_relaxation": {"space_group": "I-42d", "cell": {"a": 6.467, "c": 12.633}, "sites": [["Ag", "4a", 0, 0, 0], ["In", "4b", 0, 0, 0.5], ["Te", "8d", 0.2618, 0.25, 0.125]]}}, "measured": ["Measured at an unlisted temperature: a = 6.467 Å and c = 12.633 Å (Kasiviswanathan et al., Journal of Materials Science Letters, 1986; COD 1509412). The relaxed volume is 3.3% larger. In the measured cell, the relaxed fractional coordinates put every atom within 0.10 Å of its measured place."], "notes_on_the_results": {"notes": ["Relaxed AgInTe₂: space group I-42d, 8 atoms in the primitive cell, 34.11 Å³ per atom, 5.82 g/cm³", "Neighbours: Ag has 4 Te at 2.80 Å [AgTe₄ tetrahedron]. In has 4 Te at 2.82 Å [InTe₄ tetrahedron]. Te has 2 Ag at 2.80 Å and 2 In at 2.82 Å.", "Formation energy: −0.375 eV per atom, from fcc Ag (space group Fm-3m), tetragonal In (space group I4/mmm) and trigonal Te (space group P3_121).", "Magnetism: no moments survive from a start with parallel spins.", "Band gap (r²SCAN): 0.55 eV, direct, at Γ.", "Band gap in r²SCAN, with spin–orbit coupling: 0.36 eV, against 0.55 eV without it. With it the gap is direct, or nearly so.", "In r²SCAN the coupling raises the formation energy by 0.006 eV per atom, to −0.369."]}, "run_times": {"this_calculation": ["r²SCAN single point, 4 runs (8 atoms): from 9 s (75 k-points) to 28 s (32 k-points, spin-polarised) on 4 vCPUs, summing to 57 s.", "r²SCAN relaxation (8 atoms, 75 k-points, 4 steps): 35 s on 4 vCPUs (Intel Xeon 6975P-C).", "r²SCAN single point with band energies, 2 runs (8 atoms, 75 k-points): 9 s (bands at 3 k-points) and 26 s (bands at 61 k-points) on 4 vCPUs (AMD EPYC).", "r²SCAN+SOC single point with band energies, 2 runs (8 atoms, 75 k-points): 24 s (bands at 9 k-points) and 61 s (with a search for the band edges over many further k-points) on 16 vCPUs (AMD EPYC).", "Together these used 31 vCPU-minutes."]}}